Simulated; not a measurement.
{"step": "TaCl5* + SiI3* → TaCl4* + SiClI3*", "face": "TaSi₂(10-12)", "about": "Part of a network of reactions for the thermal atomic layer deposition of TaSi2 on itself. The slab was cut from the crystal at rev-vdW-DF2's lattice (a = 4.800, c = 6.586 Å), and is 7.6 Å thick, with its lowest 52% of atoms held and Si outermost. In rev-vdW-DF2 it had the lowest surface energy of 24 endings of 6 low-index faces that aren't polar, each in its smallest cell, at chemical potentials midway between those of the film's equilibria with its two neighbouring solids. In rev-vdW-DF2's tests of this slab with Cl, CO and an adatom, a finer k-mesh than the energies' moved an energy of adsorption by up to 0.009 eV (0.6%), a wider cell (where the site was the same) by 0.01 eV (0.7%), and more held layers by 0.06 eV (3.8%), where the percentages are of those energies' mean size.", "method": "Plane-wave PAW DFT in our DFT code. rev-vdW-DF2 made the structures and vibrations, from starts that learned potentials proposed, and r²SCAN+rVV10, optB88-vdW and RPBE are single points on those structures. optB88-vdW is close kin to rev-vdW-DF2, so their agreement shows little, and RPBE has no dispersion, so it binds large fragments too weakly. A star marks what is adsorbed. Each fragment is alone in its cell on a clean face, where a film that grows is crowded and rough. Energies are electronic, with no zero-point energy unless they say so. The slab is Ta36Si80, with its lowest 60 atoms held, in a cell of 2.04 nm² by 25 Å, with a dipole correction. Its k-mesh is 2×2 shifted for structures and 2×2 shifted for energies, which are extrapolated from a Gaussian smearing of 0.2 eV. Each energy had a search for lower electronic states. rev-vdW-DF2's also tested for a magnet, and the other methods have spin only where it found one. Wavenumbers are with the slab held still, so by the reduced mass the stretch of a bond to one of its atoms is too low, by up to about half where that atom is much the lighter. Reactants and products are each at their lowest found, and apart, from runs that aren't among those timed here. For a metal complex that any cycle doses, a whole silane, H2, O2, O3 and N2O, that is only among the forms in which it lands from the gas. Atoms count as bonded within 1.22 times the sum of their covalent radii plus 0.1 Å, and hollows of different stacking aren't told apart.", "search": "The learned potential PET-MAD began 36 scans and 80 guesses with the bonds half made, and refined the lowest, which it also tried at 24 other places. Another learned potential climbed from 32 copies of the lowest tops. DFT tried 2 of the lowest paths, and a lower one may exist. Moves between sites and conformers are taken to be faster than the step. One calculator jumped between all these structures, which is the likely cause of any warning on its trajectory's energy.", "known_errors": ["Against 15 barriers of small molecules on Ru, Rh, Ir and NiAl, derived from measurements (three are those of functionals that match molecular beams, one of them RPBE), the mean absolute error was 0.41 eV (46% of the mean size) in rev-vdW-DF2, 0.50 (55%) in r²SCAN+rVV10, 0.35 (39%) in optB88-vdW and 0.16 (18%) in RPBE. On average rev-vdW-DF2 put the 7 from the gas 0.56 eV (77%) too low, the 5 splittings on the surface 0.29 eV (31%) too low and the 3 recombinations 0.28 eV (22%) too high. In rev-vdW-DF2, 29 differences between them of over 0.2 eV (0.87 on average) were 58% off, and 86% had the right sign. So rev-vdW-DF2 missed our pass mark (0.2 eV and 25%, with differences under 50% off and 85% right in sign). RPBE met it. Trends between faces are barely tested. No measured case had a halogen, a precursor or a large ligand, or was on Mo or a silicide.", "In all 26 whole reactions that were checked against tabulated enthalpies (of metal halides, carbonyls and RuO₄), all four methods put the way from the gaseous precursor to the film too far uphill, by a mean 1.6 to 1.9 eV a molecule (47% to 57% of the mean size). Their spread doesn't show this error, and how it's shared among the steps is unknown.", "A random 162 steps were searched again on PET-MAD alone, about three times as hard and from another seed. In rev-vdW-DF2 its top was over 0.1 eV lower (about 14% of a typical barrier) in 24, and that much higher in 11. Only 10 of the lower ones were converged saddles that lead to the products, and those were at most 0.5 eV lower.", "As a test of the program alone, VASP made r²SCAN+rVV10 single points on the same structures for 1099 steps of smaller fragments without spin. Its barriers differed from our DFT code's by a mean 0.004 eV (0.6% of their mean size), and by at most 0.03."], "outcome": "The top is a saddle that was converged on DFT's forces, with a negative curvature along its mode. DFT relaxations from its two sides gave the structures before and after it. Those could stop at 0.05 eV/Å, so either may be a shelf and no true minimum.", "top_above_the_reactants_eV": {"r²SCAN+rVV10": 1.04, "optB88-vdW": 0.84, "RPBE": 1.22}, "reaction_energy_eV": {"rev-vdW-DF2": 0.99, "r²SCAN+rVV10": 0.93, "optB88-vdW": 0.95, "RPBE": 0.65, "range": "0.34 eV, 39% of their mean size (0.06 eV without RPBE)", "signs": "agree"}, "rates": {"about": "By transition-state theory, at kT/h over the highest in free energy of the top and the two sides, with no tunnelling, diffusion or count of equivalent paths. Where two fragments meet, a constant is per site, and is to be multiplied by both coverages. The adsorbate's atoms vibrate harmonically on a rigid slab, with imaginary modes and those under 50 cm⁻¹ raised to that, which understates the entropy of what is loosely bound.", "°C": [200, 300, 400], "forward": {"rev-vdW-DF2_zero_point_change_to_the_top_eV": -0.01, "rev-vdW-DF2_prefactor_over_the_top_at_300_°C_per_s": "2.4e+12", "log10_rate_constant_per_s": {"rev-vdW-DF2": [2.0, 3.8, 5.1], "r²SCAN+rVV10": [1.4, 3.3, 4.7], "optB88-vdW": [3.5, 5.0, 6.1], "RPBE": [-0.6, 1.7, 3.3], "range": [4.1, 3.3, 2.8], "range_without_RPBE": [2.1, 1.7, 1.4]}}, "backward": {"rev-vdW-DF2_zero_point_change_to_the_top_eV": 0.0, "rev-vdW-DF2_prefactor_over_the_top_at_300_°C_per_s": "4.4e+11", "log10_rate_constant_per_s": {"rev-vdW-DF2": [11.8, 11.7, 11.7], "r²SCAN+rVV10": [10.5, 10.7, 10.8], "optB88-vdW": [12.8, 12.6, 12.4], "RPBE": [5.6, 6.6, 7.4], "range": [7.2, 6.0, 5.0], "range_without_RPBE": [2.3, 1.9, 1.6]}}}, "in_rev-vdW-DF2": {"apart": {"TaCl5*": "Ta to 5 Si and 2 Ta; Cl to 1 Si (×2); Cl to 1 Ta (×2)", "SiI3*": "Si to 1 Ta; I to 1 Si and 1 Ta", "TaCl4*": "Ta to 5 Si and 2 Ta; Cl to 1 Si (×2); Cl to 1 Ta (×2)", "SiClI3*": "I to 1 Si and 1 Ta"}, "along_the_path": {"before": {"eV_against_the_top_on_the_structures_mesh": -0.18, "parting_Ta1–Cl4_Å": 2.65, "forming_Cl4–Si8_Å": 3.42, "bonded": "Ta to 3 Si and 3 Ta; Cl to 1 Ta (×3); Cl to 1 Si; Si to 1 Si; I to 1 Ta"}, "top": {"eV_against_the_top_on_the_structures_mesh": 0.0, "parting_Ta1–Cl4_Å": 3.14, "forming_Cl4–Si8_Å": 2.64, "bonded": "Ta to 3 Si and 3 Ta; Cl to 1 Ta (×3); Cl to 1 Si; Si to 1 Si; I to 1 Si and 1 Ta"}, "after": {"eV_against_the_top_on_the_structures_mesh": -0.73, "parting_Ta1–Cl4_Å": 3.91, "forming_Cl4–Si8_Å": 2.08, "bonded": "Ta to 3 Si and 3 Ta; Cl to 1 Ta (×3); Si to 1 Si; I to 1 Si and 1 Ta"}}, "at_the_top": {"bonds_to_the_slab_Å": {"Ta1–Si(s)": [2.49, 2.56, 3.17], "Ta1–Ta(s)": [3.32, 3.35, 3.44], "Cl2–Ta(s)": [2.56], "Cl3–Ta(s)": [2.58], "Cl4–Si(s)": [2.41], "Cl6–Ta(s)": [2.52], "Si8–Si(s)": [2.37], "I9–Ta(s)": [2.95], "I9–Si(s)": [3.06]}, "own_bonds_Å": {"Ta1–Cl2": 2.51, "Ta1–Cl3": 2.51, "Ta1–Cl5": 2.35, "Ta1–Cl6": 2.52, "Cl4–Si8": 2.64, "I7–Si8": 2.48, "Si8–I9": 2.83, "Si8–I10": 2.48}, "bader_charge_e": -1.39, "bader_charges_e": {"Ta1": 1.65, "Cl2": -0.58, "Cl3": -0.59, "Cl4": -0.61, "Cl5": -0.53, "Cl6": -0.58, "I7": -0.38, "Si8": 0.96, "I9": -0.35, "I10": -0.38}, "work_function_eV": {"clean": 4.95, "with_it": 5.16}, "d_band_centre_of_the_bonded_atoms_when_clean_eV": 0.62, "largest_move_of_a_slab_atom_Å": 0.44, "wavenumbers_cm-1": "147i 9 30 35 40 47 66 68 80 83 93 101 103 113 115 127 137 143 165 181 186 214 221 236 250 255 263 335 373 385", "structure_Å": "Ta1 0.00 0.00 1.27; Cl2 -2.17 -1.25 1.48; Cl3 0.92 2.32 1.54; Cl4 -2.41 1.92 1.89; Cl5 -0.18 -0.07 3.61; Cl6 2.43 -0.38 1.83; I7 -1.35 5.04 3.51; Si8 -3.39 4.34 2.30; I9 -4.66 6.86 2.17; I10 -5.15 3.26 3.67; Si(s) 0.36 -0.20 -1.88; Ta(s) 1.21 2.26 -1.03; Ta(s) -2.01 -1.29 -1.08; Ta(s) 2.62 -0.61 -0.67; Si(s) -1.43 1.47 -0.27; Si(s) 0.38 -2.11 0.00; Si(s) -3.66 4.52 -0.05; Ta(s) -5.26 6.52 -0.70; Si(s) -4.33 8.99 -0.02"}}, "notes": ["SiClI3* is taken as it lands from the gas, with no full bond from its Si to the slab. A form with one may be much lower, and may be the one in which it lands on another face.", "Whatever has over nine atoms other than H is in a wider cell than the rest. Each energy is taken against its own cell's clean slab.", "Past the top further bonds part, to give TaCl4* + SiClI2* + I*, so the path doesn't end at the equation's products, and any backward rate follows only from detailed balance.", "In optB88-vdW the top lies below the reactants or the products, so the barrier is only the rise to the higher of those."], "run_times": ["a search for a fragment's poses with the learned potential PET-MAD (122 atoms): 1,780 s on 16 vCPUs (AMD EPYC).", "a search for a step's saddles with the learned potential PET-MAD (126 atoms): 6,293 s on 16 vCPUs (AMD EPYC).", "rev-vdW-DF2 search for a saddle and its ends in our DFT code, with the learned potential PET-MAD choosing the steps, 2 runs (126 atoms): 893 to 1,987 s each on 16 vCPUs (AMD EPYC).", "rev-vdW-DF2 relaxation of a slab in our DFT code (116 atoms): 125 s on 16 vCPUs (AMD EPYC).", "rev-vdW-DF2 single point on a slab in our DFT code, with a search for lower electronic states, 3 runs (116 to 126 atoms): 76 to 375 s each on 16 vCPUs (AMD EPYC).", "r²SCAN+rVV10 single point on a slab in our DFT code, with a search for lower electronic states, 2 runs (116 to 126 atoms): 226 to 307 s each on 16 vCPUs (AMD EPYC).", "optB88-vdW single point on a slab in our DFT code, with a search for lower electronic states, 2 runs (116 to 126 atoms): 67 to 71 s each on 16 vCPUs (AMD EPYC).", "RPBE single point on a slab in our DFT code, with a search for lower electronic states, 2 runs (116 to 126 atoms): 66 to 75 s each on 16 vCPUs (AMD EPYC).", "searches for saddles and their ends with a learned potential, and not DFT (126 atoms): 36 s on one shared H100.", "rev-vdW-DF2 force constants of an adsorbate by finite differences in our DFT code, 2 runs (126 atoms): 1,004 to 1,023 s each on 16 vCPUs (AMD EPYC)."]}